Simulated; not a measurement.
{"what": "One Ar atom of 50 eV hits bare Cu(111), along the normal, as an ion from a plasma would", "aimed_at": "point 2 of an evenly scattered sequence", "series": "Other records change one of the energy, the projectile, the angle, the aim and the surface.", "method": "Born–Oppenheimer dynamics on r²SCAN forces from plane-wave PAW DFT in VASP, at a cutoff of 400 eV, with the PAW files Cu and Ar_GW, the Γ point, Gaussian smearing of 0.2 eV and no dipole correction. Our script moved the atoms by velocity Verlet, with a varying time step. The slab was relaxed in r²SCAN, to forces of 0.03 eV/Å, and starts at rest, with no thermal or zero-point motion. The Ar arrives as a neutral atom with 50 eV far from the surface, and stands for an ion that has been neutralised on its way in. The atoms at the slab's back are on weak springs, with friction and a mass of at least 16 daltons, so that they take up the shock as a deep solid would. Atoms over 5.2 Å to the side of the first contact have a weaker friction, which takes up what would have spread sideways, unless the projectile has touched them or they're off their sites. Spin-polarised states are tried as atoms come loose, but only for H and for those with two or more unpaired electrons when free, and not always for fast ones, which can be taken out from 1 Å beyond a bond's length. If a trial's state is lower, and the atom or group that gains the moment is loose, that gets the difference back as motion, having been pulled back by too high a state. Otherwise the difference is lost. Whatever comes clear of the slab is taken out of the cell, and its energy is corrected for the rest of its way by calculating it and the slab apart. The run ends 60 fs after the last atom had 1 eV or was on its way out, or at a limit of time or steps. It goes on for up to 510 fs after the hardest collision while a halogen, or a projectile heavier than He, is driven in and most of the energy is potential, since it may then rebound. If a bond has changed, an atom other than H is over 2 Å from its place, or the slab has gained or lost an atom, it's then relaxed with its back held, which is a sudden quench.", "surface": "The slab was cut from the bulk crystal, with 5 atomic layers. The lowest 2 are held at the bulk's places. For this impact it was repeated sideways, to 2.58 times the area. The cell is Cu₁₅₅, over 170 Å², and 8.2 Å thick. Here only 31 atoms count as its back, and the rest are free.", "known_errors": "This is one trajectory, and no yield or mean. The first collision changes smoothly with the aim and the energy, but what leaves and what damage stays can change wholly with a shift of a few tenths of an Å, as a real surface's vibrations would bring. The surface is undamaged, where one under a plasma is soon disordered. The electrons stay in their ground state, so an ion's neutralisation energy and any heating of the electrons are left out. Along the part of its path that lies no more than 1 Å outside the slab, Lindhard and Scharff's formula puts the projectile's loss to them at 2.4 eV (5% of its energy), which is only a rough guide for so slow an atom. The usual cells' sizes and frictions were tested with the learned potential NEP89 and a ZBL repulsion, on 780 impacts of Ar at 25 to 75 eV on 13 surfaces, against cells of about 800 to 1,500 atoms, which for the amorphous ones were wider but no deeper. The projectile's fate was the same in 97%, and the energy that it kept differed by a mean 0.4% of the impact's. Where either cell lost an atom off its top, both lost as many in about 70%. The counts of broken bonds differed by 28% of their mean. In r²SCAN this method passed our check against measured scattering and trapping of noble gases on Pt and W, which doesn't test damage or sputtering. For Xe of 4 to 14 eV on Pt(111), the 89 of 96 trajectories that left at the measured angles lost a mean 47% of their energy, against 53% measured at 800 K (Rettner, Barker and Bethune, Phys. Rev. Lett. 67, 2183 (1991), read off a later replot). Their mean error was 11% of the loss, and 34% of its larger changes, of which 94% had the right sign. That met the mark that we had set beforehand. Of He atoms of 8, 15 and 25 eV on W(100), in a narrower cell of 64 atoms with the c(2×2) reconstruction, 0 of 32, 4 of 32, 9 of 32 weren't reflected, which a thin slab and a short run overstate, against 1%, 6%, 20% measured (van Gorkum and Kornelsen, Radiat. Eff. 52, 25 (1980)). That met the mark that we had set beforehand.", "doubts": ["Some of these results are doubtful; see the notes after them."], "depths": "Depths count down from the host's top, which is the highest atom of its own elements in the slab at rest, outside any loose molecule, and are negative above that. Bonds are judged by distance.", "first_atoms_near_the_line_of_flight_in_r²SCAN": [{"atom": "Cu", "depth_Å": 0.0, "off_the_line_by_Å": 1.39, "bonded_to": "9 Cu", "its_shortest_bond_Å": 2.51, "Bader_charge_e": -0.03}, {"atom": "Cu", "depth_Å": 0.0, "off_the_line_by_Å": 1.43, "bonded_to": "9 Cu", "its_shortest_bond_Å": 2.51, "Bader_charge_e": -0.03}, {"atom": "Cu", "depth_Å": 0.0, "off_the_line_by_Å": 1.54, "bonded_to": "9 Cu", "its_shortest_bond_Å": 2.51, "Bader_charge_e": -0.03}, {"atom": "Cu", "depth_Å": 2.08, "off_the_line_by_Å": 0.09, "bonded_to": "12 Cu", "its_shortest_bond_Å": 2.51, "Bader_charge_e": 0.03}], "outcome_in_r²SCAN": "The Ar is reflected, and keeps 2.88 eV (5.8% of its energy). Nothing else leaves within 702 fs. Once relaxed, atoms of the slab that have moved by over 1 Å: 1 Cu (it began 2.1 Å beneath the host's top). The furthest move is 4.95 Å. Bonds between its remaining atoms that are broken: 11 Cu–Cu. New ones: 3 Cu–Cu (2.31 to 2.97 Å).", "the_trajectory_in_r²SCAN": {"fs": 702, "steps": 180, "the_projectile's_greatest_depth_Å": 0.85, "its_closest_approaches_Å": {"Cu": 1.45}, "what_came_clear": [{"what": "Ar", "through": "the top", "clear_after_fs": 164, "kinetic_energy_far_away_eV": 2.88, "degrees_from_the_normal": 4, "turned_by_degrees": 176, "cost_of_the_rest_of_its_way_when_taken_out_eV": 0.05}], "greatest_kinetic_energy_of_one_of_the_slab's_atoms_eV": {"Cu": {"in_the_trajectory": 15.16, "from_a_head-on_collision_of_two_free_atoms": 47.4}}, "where_the_energy_is_at_the_end_eV": {"the_motion_of_all_that_left": 2.88, "the_motion_of_all_that_stayed": 5.55, "potential_energy": 9.44, "taken_up_by_friction": 32.57, "lost_by_the_total's_error": -0.45}, "some_steps": {"columns": ["fs", "the projectile's depth, Å", "its kinetic energy, eV", "its nearest atom, Å", "the slab's kinetic energy, eV", "the potential energy, eV"], "rows": [[0.8, -3.72, 50.03, "Cu 3.97", 0.0, -0.03], [5.0, -3.07, 49.96, "Cu 3.37", 0.0, 0.01], [9.2, -2.42, 49.58, "Cu 2.80", 0.0, 0.37], [13.4, -1.77, 47.99, "Cu 2.26", 0.01, 1.92], [17.8, -1.12, 42.16, "Cu 1.80", 0.13, 7.6], [22.7, -0.49, 26.53, "Cu 1.55", 2.72, 20.72], [29.2, 0.14, 16.58, "Cu 1.64", 15.55, 17.66], [38.8, 0.82, 1.74, "Cu 1.45", 26.44, 21.78], [70.4, 0.22, 1.71, "Cu 2.55", 28.28, 19.72], [108.5, -1.05, 2.74, "Cu 3.07", 15.67, 26.48], [126.2, -1.7, 2.9, "Cu 3.49", 11.82, 26.44], [160.7, -2.99, 2.93, "Cu 4.34", 11.77, 20.27], [204.4, null, null, null, 9.9, 18.1], [665.7, null, null, null, 5.62, 10.05]]}}, "the_hardest_collision": {"about": "The step with the greatest force on the projectile, before anything had left. Its potential energy counts from the slab at rest and the projectile far away, and is a single point in each method on r²SCAN's structures. ", "fs": 38.8, "depth_Å": 0.82, "nearest_atom": "Cu", "distance_Å": 1.45, "r²SCAN_force_eV_per_Å": 48.8, "the_projectile's_kinetic_energy_eV": 1.74, "potential_energy_eV": {"r²SCAN": 21.78, "r²SCAN+rVV10": 21.48, "PBEsol": 20.81, "RPBE": 24.03}, "the_methods'_spread": "3.22 eV, which is 6% of the impact's energy", "potential_energy_in_tests_eV": {"r²SCAN with more k-points": 21.67}}, "afterwards": {"about": "The slab was relaxed in r²SCAN to forces of 0.07 eV/Å, which can leave a few tenths of an eV of strain. The lasting energy is that of this slab, and of each atom or group that was taken out, relaxed and at rest, over the untouched slab's and the free projectile's. The other methods' are single points on r²SCAN's structures. One k-point couples the damage to its periodic images, so each method's value includes +0.32 eV, by which a shifted 2×2 mesh changes r²SCAN's on the same structures.", "lasting_energy_eV (negative is downhill)": {"r²SCAN": 2.02, "r²SCAN+rVV10": 2.17, "PBEsol": 2.24, "RPBE": 1.38}, "methods_on_its_sign": "they agree", "starting_places_with_no_like_atom_within_1_Å": "1 Cu", "the_furthest_moves_of_over_1_Å": ["Cu from 0.02 -0.08 -2.08 to -2.43 1.60 1.88"]}, "starting_structure": {"about": "36 atoms at and beneath the first contact, relaxed in r²SCAN. All places are in Cartesian Å, with x and y from the aim, and z from the host's top. The line of flight crosses x = y = 0 at z = 2.00.", "cell": [[13.081, 5.035, 0.0], [-10.901, 8.811, 0.0], [0.0, 0.0, 22.2]], "atoms": ["Cu 0.75 1.18 0.00", "Cu -1.43 -0.08 0.00", "Cu 0.75 -1.35 0.00", "Cu -1.44 2.43 0.00", "Cu 2.93 -0.08 0.00", "Cu -1.44 -2.60 0.00", "Cu 0.75 3.70 0.00", "Cu -3.61 1.17 0.00", "Cu 2.93 2.43 0.00", "Cu -3.61 -1.34 0.00", "Cu 2.93 -2.60 0.00", "Cu 0.75 -3.86 0.00", "Cu -1.43 4.95 0.00", "Cu -3.61 3.70 0.00", "Cu 5.11 1.17 0.00", "Cu -3.61 -3.86 0.00", "Cu 5.12 -1.35 0.00", "Cu 0.02 -0.08 -2.08", "Cu 0.02 2.43 -2.08", "Cu -2.16 1.18 -2.08", "Cu 2.20 1.18 -2.08", "Cu -2.16 -1.34 -2.08", "Cu 2.21 -1.34 -2.08", "Cu 0.03 -2.60 -2.08", "Cu -2.16 3.70 -2.08", "Cu 2.20 3.70 -2.08", "Cu -4.33 -0.08 -2.08", "Cu 4.38 -0.08 -2.08", "Cu -2.16 -3.86 -2.08", "Cu 2.20 -3.87 -2.08", "Cu -0.70 1.18 -4.16", "Cu 1.48 -0.08 -4.16", "Cu -0.71 -1.34 -4.15", "Cu 1.48 2.44 -4.15", "Cu -2.89 -0.08 -4.16", "Cu 1.47 -2.60 -4.16"]}, "notes_on_the_results": {"doubts": ["The run reached its limit of time at 702 fs, so more might yet have happened."]}, "run_times": ["r²SCAN relaxation in VASP (155 atoms): 2,697 s on 32 vCPUs (Intel Xeon).", "single points of a free atom or molecule in VASP, in several spin states (r²SCAN) (1 atoms): 32 s on 16 vCPUs (AMD EPYC).", "a leg of a r²SCAN trajectory in VASP, 4 runs (156 atoms): 3,432 to 12,381 s each on 32 vCPUs (AMD EPYC).", "single points in VASP (r²SCAN, r²SCAN+rVV10, PBEsol, RPBE), 3 runs (155 to 156 atoms): 1,386 to 1,478 s each on 32 vCPUs (AMD EPYC).", "single points of a free atom or molecule in VASP, in several spin states (r²SCAN, r²SCAN+rVV10, PBEsol, RPBE) (1 atoms): 54 s on 16 vCPUs (AMD EPYC).", "r²SCAN relaxation in VASP, after an impact (155 atoms): 6,517 s on 32 vCPUs (Intel Xeon).", "single point in VASP (r²SCAN), 3 runs (155 to 156 atoms): 1,771 to 2,319 s each on 32 vCPUs (AMD EPYC, Intel Xeon).", "r²SCAN single point in VASP, with Bader's charges by critic2 (155 atoms): 992 s on 32 vCPUs (Intel Xeon)."]}